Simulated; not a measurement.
{"formula": "FeBON", "space_group": "Pmc2_1", "property": "magnetic ground state among collinear orders", "method": {"name": "r²SCAN", "program": "dft", "known_error": "On insulators without a U in our tests, it told rightly whether a magnet has a net moment or is an antiferromagnet in 124 of 135, missed measured ordered moments by 0.4 μB on average, and gave an order to 9 of 22 that really have none. Its competing phases and elements may have used any of our builds. Put on one zero, their energies agreed within 0.13 meV per atom in nine of ten, but about one magnetic run in fifty ended in another state."}, "notes": ["The moments are spins alone, and a site's is that within a sphere whose radius is about 0.4 of its atom's shortest bond."], "caution": "Some of these results are doubtful; see the notes after them.", "structure": {"cell": {"a": 2.63, "b": 5.542, "c": 4.428}, "sites": [["Fe", "2a", 0, 0.1261, 0], ["B", "2b", 0.5, 0.3608, 0.4944], ["O", "2b", 0.5, 0.4012, 0.1504], ["N", "2a", 0, 0.2228, 0.5695]], "relaxed_in": "r²SCAN", "starting_structure": "a calculated one from the Open Quantum Materials Database"}, "values": {"magnetic_order": "antiferromagnetic", "kind_of_order_is_decided_in_this_method": true, "net_moment_μB_per_formula_unit": 0.0, "site_moments_μB": {"Fe": [3.03, -3.03], "O": [0.07, -0.07], "N": [0.04, -0.04]}, "list_of_orders": [{"order": "spins opposed in all of the Fe–Fe pairs at 2.55 Å, none at 2.82 Å, all at 4.38 Å and all at 4.63 Å", "energy_meV_per_magnetic_atom": -116}, {"order": "spins opposed in all of the Fe–Fe pairs at 2.55 Å, none at 2.82 Å, all at 4.38 Å and none at 4.63 Å", "energy_meV_per_magnetic_atom": -111}, {"order": "spins opposed in none of the Fe–Fe pairs at 2.55 Å, all at 2.82 Å, all at 4.38 Å and none at 4.63 Å", "energy_meV_per_magnetic_atom": -89}, {"order": "spins opposed in none of the Fe–Fe pairs at 2.55 Å, all at 2.82 Å, all at 4.38 Å and all at 4.63 Å", "energy_meV_per_magnetic_atom": -84}, {"order": "the ground state's order (spins opposed in all of the Fe–Fe pairs at 2.55 Å, all at 2.82 Å, none at 4.38 Å and none at 4.63 Å)", "energy_meV_per_magnetic_atom": -83}, {"order": "parallel spins", "energy_meV_per_magnetic_atom": 0}]}, "ground_state": {"method": "r²SCAN", "program": "dft", "energy_above_hull_meV_per_atom": null}, "notes_on_the_results": {"notes": ["By their coarse meshes of k-points, the list's energies can be several meV off.", "Spins are opposed in half of the Fe–Fe pairs at 2.62 Å and in all at 3.71 Å. The spins form (010) layers 1.4 to 4.1 Å apart, two up and two down. The pairs that N bridges at over 140° are Fe–N–Fe at 4.43 Å (152°), all parallel.", "This is the lowest state found from 17 collinear starts. The list's distances and energies, per Fe, are from rougher runs with fewer k-points, on the structure relaxed from parallel spins. With the two compared states relaxed and with the full k-points, this state lies 157 meV per Fe below parallel spins. The order that is lowest in the list ends 3.1 meV per Fe above this one. The list leaves out further states, from −77 up. In the list, the states at −89, −84 and 0 are metals.", "Without a U, the gap in r²SCAN of a compound with moments on an open d shell can be several times too narrow.", "The d electrons can settle in several states here, and a plain start needn't reach the lowest. So after a first relaxation and search of the magnetic orders, the DFT code searched for it, on coarse settings and with no symmetry imposed. The r²SCAN structure and order were then found again, starting from that search's orbitals, which may have less symmetry than the structure that is given. A lower state may still exist, as in a larger cell. The starts and orders that this record tells of are the second search's. Each search of the orbitals was also tried with a negligible U, of 10⁻⁶ eV, which can change where it ends. The crystal isn't compared with competing phases, since their orbitals weren't searched in that way."]}}